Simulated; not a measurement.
{"film": "Co", "face": "Co(0001)", "precursor": "Co(iPr-amd)2", "co_reactants": ["Zn(C2H5)2"], "abbreviations": {"HiPr-amd": "N,N'-diisopropylacetamidine, C8H18N2", "iPr-amd": "N,N'-diisopropylacetamidinate, C8H17N2"}, "about": "A calculated cycle of thermal atomic layer deposition (ALD), in growth on one face of the film itself, so it says nothing of nucleation on another material. Its values are calculated, and use a measurement only where they say so. The precursor and the process may never have been tried, and volatility wasn't calculated. * marks an adsorbed species, (g) a gas and (s) a solid. Formulas show which atoms are joined, and no multiple bonds.", "caveat": "In rev-vdW-DF2's tests of this slab with Cl, CO and an adatom, a finer k-mesh than the energies' moved an energy of adsorption by up to 0.02 eV (1.2%), a wider cell (where the site was the same) by 0.01 eV (0.7%), and more held layers by 0.02 eV (0.9%), where the percentages are of those energies' mean size. r²SCAN+rVV10 makes the clean slab a stronger magnet than rev-vdW-DF2 does (1.80 μB an atom against 1.67), and can stand apart on it: counted from CH₄ and H₂, it puts a C atom 0.67 eV higher, against at most 0.13 on the pure metals without spin.", "series": ["Thermal ALD on Co(0001) with Zn(C2H5)2, in which the metal's precursor changes", "Thermal ALD on Co(0001) from Co(iPr-amd)2, in which the co-reactant changes", "Thermal ALD from Co(iPr-amd)2 and Zn(C2H5)2, in which the film or its face changes"], "conditions": "Co(iPr-amd)2 at 10 Pa for 2 s, then Zn(C2H5)2 at 100 Pa for 10 s, each followed by 5 s in vacuum.", "method": {"slab": "The slab was cut from the crystal at rev-vdW-DF2's lattice (a = 2.478, c = 4.003 Å), and is 6.0 Å thick, with its lowest 50% of atoms held. It's a magnet in rev-vdW-DF2, with up to 1.7 μB on an atom, and the learned potentials that proposed its structures take no spin.", "dft": "Plane-wave PAW DFT in our DFT code. Each adsorbed fragment and each step was calculated alone on a slab about 11 to 14 Å wide. Learned potentials proposed poses and paths, and rev-vdW-DF2 gave the structures and the adsorbates' harmonic vibrations. r²SCAN+rVV10, optB88-vdW and RPBE are single points on those. optB88-vdW is close kin to rev-vdW-DF2, so their agreement shows little. RPBE has no dispersion, and can leave a molecule unbound on those structures, which acts as a false barrier to its landing, so its kinetics means little for bulky precursors.", "network": "The steps were listed by rule: the loss of each ligand, the scissions of small fragments, chosen transfers of H and of ligands, and the ways to volatile products. A step outside that list may be faster. A metal complex or silane that any of our cycles doses is taken only in the pose in which it lands, even where a step makes it on the face. Some have a form that is lower by 0.2 to about 2 eV, so such a step can be far too slow. A larger ligand breaks down only by the one or two routes that a rough search with the learned potential PET-MAD found easiest, and takes H in one order. That choice matters: for one Ru precursor, adding other cycles' carbon fragments cut the growth 7 to 600 times, and the precursor's own deposition thousands of times. The co-reactant by itself runs on all this cycle's steps, which depend on the precursor's ligands, so its own deposit, and whether growth counts as self-limited, can differ greatly between cycles on one face.", "rates": "Harmonic transition-state theory, on the adsorbates' own modes less a saddle's lowest, with those under 50 cm⁻¹ raised to that, and ideal gases with their full entropy. There's no tunnelling, and equivalent paths count once. Diffusion and a molecule's landing in its adsorbed state are assumed to have no barrier. An atom joins or leaves a solid, with no barrier, as a bare adatom. On a flat face a lone one usually lies well above the solid, so the last ligand may leave more easily at a real step or island. A metal atom can also do so with one of the face's O, as at a kink, and in a further run with one halogen. Either can give etching, which may or may not be real. Where DFT's layers of a compound film's own elements, or of Al or Zn, gather into islands, atoms also pass straight between those and the solids, which can speed etching as well as growth, though a step's values are a lone adatom's. Other atoms first have to leave theirs.", "simulation": "Our own mean-field rate equations, with 15 sites a nm² and nothing fitted to measurements, ran from the clean face for up to 100 cycles. Residues can go on building up for thousands, so even a growth that isn't marked as still changing may later fall, or stop. By-products never return, one with a metal, Si or B but no C or H leaves no faster than its vapour pressure in that functional allows (where it isn't also a reactant, and the calculated solids and 100 Pa of O2 can make it up; RPBE's is often many powers of ten above the others', and can give false etching), and the face keeps its structure. In a cycle, residues stay on top and block the face, and a solid that their chemical potentials favour is only noted. The precursor was also run by itself, on the steps that all its cycles on this face share, and once more with its metal's carbides, nitrides, oxides and phosphides free to grow and one atomic layer of the film within reach. Any carbon of its own can also become graphite, with no barrier, in a third such run, and in no other. In those three its own O, and its N except on a nitride, are crowded as its other fragments are. No other solid has a surface of its own, so the model can miss the growth of an oxide that ends a real window. The cycles ended sooner only where they repeated exactly, or were very slow to integrate. Any others are marked as still changing if their deposit varied by over 5% plus 0.005 atoms a nm² in the last 30, unless they swing. A swing's mean can depend on the time steps. Bare foreign adatoms that are under 1e-20 a site name no solid, unless the face also holds islands of them, or bare carbon chains.", "crowding": "A fragment's binding weakens as in DFT's layers of it, or of one with the same two or more atoms other than H, and steeply beyond the densest, which a small cell can make too sharp for a large ligand. Any other, and NH3, is raised by the layer's spreading pressure times its van der Waals footprint, and if it's volatile by at most its binding. Any attraction in DFT's layers is left out, unless single atoms gather into islands. A gas with a calculated vapour pressure counts as volatile above 1e-4 Pa, a sharp switch that can itself start or stop the growth. Only this cycle's own layers lend their curves, so another cycle on this face may crowd the same fragment differently. A molecule that may lie on top of the layer takes almost no room, so one that evaporates slowly can pile up past a layer. A metal complex's saddle is raised as its reactants are, and any other by the mean of its two sides. There are no hydrogen bonds between unlike species, so NH3 and H2O are hindered too much. In 5678 of our rev-vdW-DF2 calculations of a fragment or a saddle in a layer of another, made after this rule was chosen, the mean rise was 0.52 eV, and 0.80 eV by this rule, whose mean error was 0.50 eV (77% of the rises' mean size). 40% of those layers were of O, CO, Cl or F, and 75% on pure metals. A full layer can jam, since a step's products need their whole size in it, which can give a false lack of growth. Growth can be very sensitive to those sizes: making one residue 7% smaller cut one cycle's a hundredfold, and giving fragments that differ only in H their own sizes, in place of one, moved some onsets by over 200 K, in several functionals alike. The model also assumes that H crowds only H, that bare metal atoms crowd only each other, that a co-reactant's own O, N, halogen, Si, B, Al or Zn species crowd only each other (but for O beside a halide or oxide precursor), and that all the rest crowd each other. In DFT's layers those groups do crowd each other. The assumption stands in for a real layer's defects and for reactions on top of it, so the groups' amounts can add up to more than a real face holds. One further run has a single group. Where a layer was calculated in two cells, and its lone fragment binds more strongly in the wider one than in the narrower, that gain is left out, as is any smaller repulsion."}, "checks_against_measurements": ["This model missed our pass mark against published processes (70% of each outcome right, and temperatures within 50 K, better than guessing their median and 75% in order). So did an earlier version, whose cases guided its changes. It ran at its own doses, on flat faces, and is fitted to no case, but wasn't built blind to any. Growth counted, self-limited or not, at any temperature that the paper tried, unless one foreign solid stayed favoured. The figures are rev-vdW-DF2's. Its new cases are too few for a pass. Of 6 processes that grew the metal, it grew it in 3, but all of those are just old cases with one more dose. In 6 that grew an oxide or a nitride, it grew no metal, but nothing else either. For 7 precursors, its temperatures of decomposition were a mean 219 K from the published ones (42% of the absolute temperature; +162 K with its sign), or 120 K (23%; +40 K) if their carbon can become graphite, against 85 K for guessing their median. Many of the published ones are only upper bounds, and one is disputed. On the old cases, which are no test of the changes, it grew the metal in 19 of the 24 that did (RPBE in 4, and rev-vdW-DF2 in 2 if every adsorbate crowds every other), and wrongly in 3 of the 11 that didn't. It was off by 78 K (16%; +58 K) in 18 lowest reported temperatures of growth, against 47 K for guessing, and by 267 K (50%; +255 K) in 8 of decomposition, or 126 K (24%; +37 K) with graphite, against 86 K. Temperatures outside 50 to 650 °C count as those ends, and without graphite 9 of the 15 precursors didn't decompose below 650 °C. Most of the processes that grew the metal burn the ligands of Ru, Rh or Ir, and none confirms the model's growth from a chloride, or of a silicide or an aluminide.", "The model also missed our pass mark on published processes for Co, Cu, Ni, Pt, W and four nitrides, with no silicide or aluminide among them. They were listed beforehand, but the model was then changed after runs on closely related cycles, and a few weren't calculated. In rev-vdW-DF2 it grew the metal in 13 of 15 that did (7 if every adsorbate crowds every other, and 4 in RPBE), though two of those were only a Cu precursor's own decomposition. The count stayed at 13 until more of nitrogen's steps were added, which made it 14, but that came after these results had been seen, so the gain is no test. It grew the metal in just 2 of 12 more that had been set aside as poorer tests. It grew a conducting nitride in 2 of 10 that did, and only from 450 °C. Of 28 that gave an oxide, another nitride or nothing, it wrongly grew the conductor in 11 (4 with that crowding), and nothing in 14. With O₂ or O₃ as the only co-reactant, all 12 processes of Co, Cu, Ni and W really gave oxides, but it gave the metal in 7. It was off by a mean 122 K (23% of the absolute temperature; +89 K with its sign) in 11 lowest reported temperatures of growth, most of all on the nitrides, against 79 K for guessing their median. In 11 temperatures of decomposition, many only bounds and none on Cu or Ni, it was off by 264 K (51%; +264 K), or 135 K (26%; +84 K) with graphite, against 66 K. Those figures count as 650 °C the 2 that didn't grow below that, and the 7 that didn't decompose (1 with graphite).", "Against the tabulated enthalpies of 26 whole reactions of 12 precursors (halides, carbonyls and RuO₄), for each molecule of precursor, the mean absolute error was 1.57 eV (47% of the mean size) in rev-vdW-DF2, 1.59 (47%) in r²SCAN+rVV10, 1.94 (57%) in optB88-vdW and 1.76 (52%) in RPBE. Every one was too far uphill in every method, so the methods' spread doesn't show this error. VASP repeated three of them in all but RPBE, and was a further 0.05 to 0.36 eV uphill (2% to 13% of the error). In rev-vdW-DF2, 93 differences between them of over 0.3 eV (5.1 on average) were 15% off, and 95% had the right sign. So rev-vdW-DF2 missed our pass mark (0.5 eV and 15%). For 3 that burn two precursors' ligands, the mean absolute error was 5.53 eV (8.9% of the mean size) in rev-vdW-DF2, 4.46 (7.1%) in r²SCAN+rVV10, 5.67 (9.1%) in optB88-vdW and 4.88 (7.8%) in RPBE. So rev-vdW-DF2 missed our pass mark (the same).", "Against 15 barriers of small molecules on Ru, Rh, Ir and NiAl, derived from measurements (three are those of functionals that match molecular beams, one of them RPBE), the mean absolute error was 0.41 eV (46% of the mean size) in rev-vdW-DF2, 0.50 (55%) in r²SCAN+rVV10, 0.35 (39%) in optB88-vdW and 0.16 (18%) in RPBE. On average rev-vdW-DF2 put the 7 from the gas 0.56 eV (77%) too low, the 5 splittings on the surface 0.29 eV (31%) too low and the 3 recombinations 0.28 eV (22%) too high. In rev-vdW-DF2, 29 differences between them of over 0.2 eV (0.87 on average) were 58% off, and 86% had the right sign. So rev-vdW-DF2 missed our pass mark (0.2 eV and 25%, with differences under 50% off and 85% right in sign). RPBE met it. Trends between faces are barely tested. No measured case had a halogen, a precursor or a large ligand, or was on Mo or a silicide.", "Against 9 binding energies of H, O and small molecules on Ru, Rh and Ir, derived from measurements, the mean absolute error was 0.33 eV (29% of the mean size) in rev-vdW-DF2, 0.49 (43%) in r²SCAN+rVV10, 0.33 (29%) in optB88-vdW and 0.29 (25%) in RPBE. In rev-vdW-DF2, all of them were too strong. RPBE's error is mostly that of NH₃ and two alkanes, which it binds too weakly or not at all. In rev-vdW-DF2, 7 differences between them of over 0.2 eV (0.61 on average) were 25% off, and 100% had the right sign. So rev-vdW-DF2 missed our pass mark (0.2 eV and 25%, with differences under 50% off and 85% right in sign). Trends between faces are barely tested. No measured case had a halogen, a precursor or a large ligand, or was on Mo or a compound."], "this_network": {"fragments": 69, "steps": {"with a saddle": 99, "dropped, since a fragment of theirs falls apart by itself": 1, "left out for want of a value": 1}, "layers": 14, "left_out": ["CH3NH2* → CH3* + NH2*"]}, "how_steps_are_given": "Each functional's list is the reaction energy and the barrier (electronic, in eV), and log10 of the rate constant per second at 200, 300 and 400 °C. All are for the bare face, and count from reactants that lie apart, so crowding changes them. A rate is the constant times each reactant's coverage, and a landing's is for one site at its dose's pressure. The bonds and the prefactor are rev-vdW-DF2's, and the prefactor goes with the electronic barrier at 300 °C. The lists of fastest steps rank only scissions, chosen transfers and desorption, and not additions or most other reverse steps, which may be faster.", "cycle": {"simulation": "rev-vdW-DF2's at 400 °C", "outcome": "no growth of Co, with solid C favoured", "route": "A closed route for one unit of film, which doesn't run at any useful rate. It's pieced together from the commonest steps in any of that simulation's cycles, with a preference for taking up a co-reactant and for ordinary by-products.", "net": {"reaction": "Co(iPr-amd)2(g) + 12 Zn(C2H5)2(g) → Co(s) + 12 Zn(g) + 30 C2H4(g) + 4 HCN(g) + 15 H2(g)", "electronic energy, and free energy at 200, 300 and 400 °C with each gas at 1 bar, in eV": {"rev-vdW-DF2": [36.49, 1.31, -5.0, -11.29], "r²SCAN+rVV10": [45.71, 10.52, 4.21, -2.08], "optB88-vdW": [35.13, -0.06, -6.37, -12.66], "RPBE": [30.62, -4.56, -10.87, -17.16]}, "agreement": "The functionals disagree on the sign at 300 °C, where they differ by up to 15.08 eV, or 228% of its mean size.", "by_other_methods": {"about": "Enthalpy at 298 K, partly from measurement. The gases and the solid's free atoms are in each method, in Gaussians, with rev-vdW-DF2's vibrations. The atoms condense by their elements' measured enthalpies of sublimation (CRC Handbook, 2000), and a compound forms from its elements in rev-vdW-DF2. It has no spin–orbit coupling, whose lowering of a heavy atom would put deposition further downhill. No rate or simulation uses it. Against the tabulated enthalpies of 12 reductions of gaseous halides and oxides by H₂, the mean absolute error was 0.46 eV (20% of the mean size) in ωB97M-V, 0.55 (23%) in ωB97M(2) and 0.35 (15%) in CCSD(T). So ωB97M-V missed our pass mark (0.5 eV and 15%). On the 26 reactions by which the slabs' methods were checked, the mean absolute error was 0.72 eV (21% of the mean size) in ωB97M-V, 0.85 (25%) in ωB97M(2) and 0.32 (9.4%) in CCSD(T). On the 3 that burn ligands, the mean absolute error was 1.68 eV (2.7% of the mean size) in ωB97M-V, 1.68 (2.7%) in ωB97M(2) and 0.32 (2.1%) in CCSD(T) (on the 1 that gave a value). No scored case had Rh or Ir. The double hybrid ωB97M(2) can break down on Ni and Co complexes: it gives 4.0 eV for Ni(CO)4 → Ni + 4 CO, over twice CCSD(T)'s 1.9. No scored case had Co.", "enthalpy_at_25_°C_eV": {"ωB97M-V": 34.82, "ωB97M(2)": 36.06}}}, "doses": [{"dose": "Co(iPr-amd)2", "sum": "Co(iPr-amd)2(g) → Co(s) + 4 HCN(g) + 15 H2(g) + 12 C*", "steps": [{"step": "Co(iPr-amd)2(g) → Co(iPr-amd)2*", "rev-vdW-DF2": [-3.02, 0.0, 3.6, 3.6, 3.6], "r²SCAN+rVV10": [-3.11, 0.0, 3.6, 3.6, 3.6], "optB88-vdW": [-3.23, 0.0, 3.6, 3.6, 3.6], "RPBE": [1.28, 1.28, -18.5, -16.0, -14.3]}, {"step": "Co(iPr-amd)2* → Co(iPr-amd)* + iPr-amd*", "note": "Its top is the highest of several saddles.", "rev-vdW-DF2": [-0.56, 0.71, 5.1, 6.4, 7.3], "r²SCAN+rVV10": [-0.61, 0.5, 7.5, 8.3, 8.9], "optB88-vdW": [-0.42, 0.79, 4.3, 5.7, 6.7], "RPBE": [-0.76, 1.03, 1.7, 3.6, 4.9], "bonds_at_the_saddle": "Co–N 2.87 Å", "log10_prefactor": 12.7}, {"step": "Co(iPr-amd)* → Co* + iPr-amd*", "rev-vdW-DF2": [0.1, 0.55, 6.9, 7.9, 8.6], "r²SCAN+rVV10": [0.1, 0.55, 6.8, 7.8, 8.5], "optB88-vdW": [0.12, 0.57, 6.7, 7.7, 8.4], "RPBE": [0.16, 0.85, 3.7, 5.3, 6.4], "bonds_at_the_saddle": "Co–N 2.61 Å", "log10_prefactor": 12.7}, {"step": "iPr-amd* → CH3CH(CH2)NC(CH3)NCH(CH3)CH3* + H*", "times": "2", "rev-vdW-DF2": [-0.18, 0.77, 5.5, 6.6, 7.4], "r²SCAN+rVV10": [-0.29, 0.87, 4.4, 5.7, 6.7], "optB88-vdW": [0.01, 0.94, 3.7, 5.1, 6.2], "RPBE": [0.35, 1.31, -0.3, 1.9, 3.4], "bonds_at_the_saddle": "C–H 1.58 Å", "log10_prefactor": 13.4}, {"step": "CH3CH(CH2)NC(CH3)NCH(CH3)CH3* → CH3CH(CH)NC(CH3)NCH(CH3)CH3* + H*", "times": "2", "rev-vdW-DF2": [-0.08, 0.54, 8.9, 9.7, 10.3], "r²SCAN+rVV10": [0.06, 0.83, 5.8, 7.2, 8.1], "optB88-vdW": [-0.08, 0.58, 8.4, 9.3, 10.0], "RPBE": [-0.18, 0.65, 7.7, 8.7, 9.5], "bonds_at_the_saddle": "C–H 1.70 Å", "log10_prefactor": 14.5}, {"step": "CH3CH(CH)NC(CH3)NCH(CH3)CH3* → CH3CH(CH)NC(CH3)NCH(CH2)CH3* + H*", "times": "2", "rev-vdW-DF2": [-0.06, 0.74, 6.5, 7.6, 8.4], "r²SCAN+rVV10": [-0.07, 0.92, 4.6, 6.0, 7.0], "optB88-vdW": [0.13, 0.82, 5.6, 6.9, 7.8], "RPBE": [0.39, 0.95, 4.2, 5.7, 6.8], "bonds_at_the_saddle": "C–H 1.57 Å", "log10_prefactor": 14.1}, {"step": "CH3CH(CH)NC(CH3)NCH(CH2)CH3* → CH3CH(CH)NC(CH3)NCH(CH)CH3* + H*", "times": "2", "rev-vdW-DF2": [-0.2, 0.56, 8.6, 9.4, 10.0], "r²SCAN+rVV10": [-0.4, 0.76, 6.4, 7.6, 8.5], "optB88-vdW": [-0.17, 0.52, 8.9, 9.7, 10.3], "RPBE": [-0.14, 0.48, 9.4, 10.1, 10.6], "bonds_at_the_saddle": "C–H 1.68 Å", "log10_prefactor": 14.3}, {"step": "CH3CH(CH)NC(CH3)NCH(CH)CH3* → CH3CH(C)NC(CH3)NCH(CH)CH3* + H*", "times": "2", "rev-vdW-DF2": [-0.09, 0.48, 9.0, 9.8, 10.3], "r²SCAN+rVV10": [0.47, 0.93, 4.2, 5.8, 6.9], "optB88-vdW": [-0.09, 0.5, 8.8, 9.6, 10.2], "RPBE": [-0.13, 0.51, 8.7, 9.5, 10.1], "bonds_at_the_saddle": "C–H 1.59 Å", "log10_prefactor": 14.0}, {"step": "CH3CH(C)NC(CH3)NCH(CH)CH3* → CH3CH(CH)NC(CH3)N* + CH3CHC*", "times": "2", "rev-vdW-DF2": [-0.54, 0.58, 7.8, 8.8, 9.5], "r²SCAN+rVV10": [-0.9, 0.26, 11.3, 11.6, 11.9], "optB88-vdW": [-0.5, 0.62, 7.4, 8.4, 9.2], "RPBE": [-0.53, 0.82, 5.2, 6.7, 7.7], "bonds_at_the_saddle": "C–N 2.01 Å", "log10_prefactor": 13.9}, {"step": "CH3CH(CH)NC(CH3)N* → CH3CH(C)NC(CH3)N* + H*", "times": "2", "rev-vdW-DF2": [-0.21, 0.53, 8.7, 9.5, 10.1], "r²SCAN+rVV10": [0.38, 0.8, 5.9, 7.2, 8.1], "optB88-vdW": [-0.24, 0.57, 8.3, 9.2, 9.8], "RPBE": [-0.41, 0.62, 7.7, 8.7, 9.4], "bonds_at_the_saddle": "C–H 1.69 Å", "log10_prefactor": 14.2}, {"step": "CH3CH(C)NC(CH3)N* → CH3C(N)N* + CH3CHC*", "times": "2", "rev-vdW-DF2": [-0.18, 0.75, 6.0, 7.3, 8.2], "r²SCAN+rVV10": [-0.38, 0.47, 8.9, 9.7, 10.2], "optB88-vdW": [-0.1, 0.81, 5.3, 6.7, 7.7], "RPBE": [0.06, 1.08, 2.4, 4.3, 5.7], "bonds_at_the_saddle": "C–N 2.04 Å", "log10_prefactor": 13.8}, {"step": "CH3C(N)N* → CH3CN* + N*", "times": "2", "rev-vdW-DF2": [-0.34, 0.81, 5.2, 6.7, 7.7], "r²SCAN+rVV10": [-0.01, 1.06, 2.5, 4.4, 5.8], "optB88-vdW": [-0.33, 0.78, 5.4, 6.8, 7.8], "RPBE": [-0.22, 0.84, 4.9, 6.4, 7.5], "bonds_at_the_saddle": "C–N 1.96 Å", "log10_prefactor": 13.7}, {"step": "CH3CHC* → CH2CHC* + H*", "times": "4", "rev-vdW-DF2": [-0.06, 0.84, 5.1, 6.4, 7.4], "r²SCAN+rVV10": [-0.16, 0.99, 3.6, 5.1, 6.3], "optB88-vdW": [0.1, 0.95, 4.1, 5.5, 6.6], "RPBE": [0.33, 1.13, 2.0, 3.9, 5.2], "bonds_at_the_saddle": "C–H 1.57 Å", "log10_prefactor": 13.9}, {"step": "CH2CHC* → CHCHC* + H*", "times": "4", "rev-vdW-DF2": [-0.05, 0.45, 9.6, 10.2, 10.7], "r²SCAN+rVV10": [0.1, 0.67, 7.3, 8.3, 9.1], "optB88-vdW": [-0.01, 0.5, 9.0, 9.8, 10.3], "RPBE": [0.05, 0.56, 8.4, 9.3, 9.9], "bonds_at_the_saddle": "C–H 1.66 Å", "log10_prefactor": 14.2}, {"step": "CH3CN* → CH2CN* + H*", "times": "2", "rev-vdW-DF2": [0.39, 0.87, 5.1, 6.4, 7.4], "r²SCAN+rVV10": [0.44, 1.07, 2.9, 4.7, 5.9], "optB88-vdW": [0.45, 0.96, 4.0, 5.6, 6.7], "RPBE": [0.56, 1.07, 2.9, 4.6, 5.9], "bonds_at_the_saddle": "C–H 1.60 Å", "log10_prefactor": 14.0}, {"step": "CH2CN* → CHCN* + H*", "times": "2", "rev-vdW-DF2": [0.15, 0.84, 5.3, 6.6, 7.6], "r²SCAN+rVV10": [0.02, 0.94, 4.2, 5.8, 6.8], "optB88-vdW": [0.22, 0.9, 4.6, 6.1, 7.1], "RPBE": [0.3, 0.96, 4.0, 5.6, 6.7], "bonds_at_the_saddle": "C–H 1.59 Å", "log10_prefactor": 14.0}, {"step": "CHCHC* → CHC* + CH*", "times": "4", "rev-vdW-DF2": [-0.07, 0.83, 4.9, 6.4, 7.4], "r²SCAN+rVV10": [-0.01, 0.93, 3.8, 5.5, 6.6], "optB88-vdW": [-0.05, 0.88, 4.4, 5.9, 7.1], "RPBE": [-0.01, 0.91, 4.1, 5.7, 6.8], "bonds_at_the_saddle": "C–C 2.00 Å", "log10_prefactor": 13.7}, {"step": "CHCN* → CN* + CH*", "times": "2", "rev-vdW-DF2": [-0.37, 0.61, 6.1, 7.2, 8.0], "r²SCAN+rVV10": [-0.04, 0.8, 4.1, 5.6, 6.6], "optB88-vdW": [-0.41, 0.58, 6.4, 7.5, 8.2], "RPBE": [-0.31, 0.67, 5.5, 6.7, 7.6], "bonds_at_the_saddle": "C–C 2.24 Å", "log10_prefactor": 12.6}, {"step": "CHC* → C2* + H*", "times": "4", "rev-vdW-DF2": [0.48, 1.22, 1.7, 3.8, 5.3], "r²SCAN+rVV10": [0.34, 1.28, 1.1, 3.3, 4.9], "optB88-vdW": [0.49, 1.25, 1.4, 3.5, 5.1], "RPBE": [0.53, 1.31, 0.8, 3.1, 4.7], "bonds_at_the_saddle": "C–H 1.69 Å", "log10_prefactor": 14.6}, {"step": "C2* → 2 C*", "times": "4", "rev-vdW-DF2": [0.29, 1.45, -2.0, 0.7, 2.5], "r²SCAN+rVV10": [1.29, 2.15, -9.4, -5.5, -2.7], "optB88-vdW": [0.31, 1.49, -2.4, 0.3, 2.2], "RPBE": [0.58, 1.64, -4.0, -1.0, 1.1], "bonds_at_the_saddle": "C–C 1.90 Å", "log10_prefactor": 13.4}, {"step": "CH* → C* + H*", "times": "4", "rev-vdW-DF2": [0.28, 1.03, 3.3, 5.1, 6.3], "r²SCAN+rVV10": [0.4, 1.22, 1.3, 3.4, 4.9], "optB88-vdW": [0.33, 1.09, 2.7, 4.5, 5.9], "RPBE": [0.44, 1.2, 1.6, 3.6, 5.1], "bonds_at_the_saddle": "C–H 1.66 Å", "log10_prefactor": 14.2}, {"step": "CN* + H* → HCN*", "times": "2", "rev-vdW-DF2": [-0.03, 0.89, 4.2, 5.9, 7.0], "r²SCAN+rVV10": [0.04, 1.07, 2.4, 4.3, 5.7], "optB88-vdW": [-0.03, 0.91, 4.0, 5.7, 6.9], "RPBE": [-0.04, 0.91, 4.0, 5.7, 6.9], "bonds_at_the_saddle": "C–H 1.60 Å", "log10_prefactor": 13.7}, {"step": "CH* + N* → HCN*", "times": "2", "rev-vdW-DF2": [0.03, 1.24, -0.1, 2.2, 3.9], "r²SCAN+rVV10": [-0.79, 0.91, 3.4, 5.1, 6.3], "optB88-vdW": [0.06, 1.26, -0.3, 2.0, 3.7], "RPBE": [-0.16, 1.16, 0.8, 3.0, 4.5], "bonds_at_the_saddle": "C–N 1.89 Å", "log10_prefactor": 13.1}, {"step": "HCN* → HCN(g)", "times": "4", "rev-vdW-DF2": [1.91, 1.91, -3.1, 0.4, 2.8], "r²SCAN+rVV10": [2.08, 2.08, -4.9, -1.1, 1.5], "optB88-vdW": [1.76, 1.76, -1.4, 1.7, 3.9], "RPBE": [1.01, 1.01, 6.5, 8.3, 9.5], "log10_prefactor": 17.2}, {"step": "2 H* → H2*, with no saddle by assumption", "times": "15", "note": "Many starts of H2* fell apart as they relaxed on the learned potential PET-MAD, so the simulation lets it split and rejoin with no saddle, beside any path that has one. DFT didn't test that.", "reaction_energy_eV": {"rev-vdW-DF2": 0.81, "r²SCAN+rVV10": 0.94, "optB88-vdW": 0.78, "RPBE": 0.78}}, {"step": "H2* → H2(g)", "times": "15", "rev-vdW-DF2": [0.29, 0.29, 11.6, 12.0, 12.3], "r²SCAN+rVV10": [0.34, 0.34, 11.0, 11.6, 11.9], "optB88-vdW": [0.22, 0.22, 12.4, 12.7, 12.9], "RPBE": [0.02, 0.02, 13.0, 13.1, 13.1], "log10_prefactor": 14.6}, {"step": "Co* → Co(s)", "reaction_energy_eV": {"rev-vdW-DF2": -1.03, "r²SCAN+rVV10": -0.95, "optB88-vdW": -0.98, "RPBE": -0.94}}]}, {"dose": "Zn(C2H5)2", "sum": "12 Zn(C2H5)2(g) + 12 C* → 12 Zn(g) + 30 C2H4(g)", "steps": [{"step": "Zn(C2H5)2(g) → Zn(C2H5)* + C2H5*", "times": "12", "note": "No minimum was found for Zn(C2H5)2*, whose pieces stand for it.", "rev-vdW-DF2": [-1.97, 0.0, 4.9, 4.8, 4.8], "r²SCAN+rVV10": [-2.35, 0.0, 4.9, 4.8, 4.8], "optB88-vdW": [-1.9, 0.0, 4.9, 4.8, 4.8], "RPBE": [-0.66, 0.0, 4.9, 4.8, 4.8]}, {"step": "Zn(C2H5)* → Zn* + C2H5*", "times": "12", "rev-vdW-DF2": [-0.06, 0.78, 4.0, 5.3, 6.3], "r²SCAN+rVV10": [-0.12, 0.82, 3.5, 5.0, 6.0], "optB88-vdW": [0.07, 0.82, 3.6, 5.0, 6.0], "RPBE": [0.64, 1.28, -1.4, 0.9, 2.5], "bonds_at_the_saddle": "Zn–C 2.17 Å", "log10_prefactor": 12.2}, {"step": "C2H5* → C2H4* + H*", "times": "24", "rev-vdW-DF2": [-0.35, 0.17, 11.8, 11.9, 12.1], "r²SCAN+rVV10": [-0.27, 0.26, 10.8, 11.2, 11.4], "optB88-vdW": [-0.32, 0.23, 11.2, 11.4, 11.6], "RPBE": [-0.24, 0.28, 10.7, 11.0, 11.3], "bonds_at_the_saddle": "C–H 1.47 Å", "log10_prefactor": 13.4}, {"step": "C* + H* → CH*", "times": "6", "rev-vdW-DF2": [-0.28, 0.75, 5.6, 7.0, 8.0], "r²SCAN+rVV10": [-0.4, 0.82, 4.9, 6.4, 7.5], "optB88-vdW": [-0.33, 0.76, 5.5, 7.0, 8.0], "RPBE": [-0.44, 0.75, 5.6, 7.0, 8.0], "bonds_at_the_saddle": "C–H 1.66 Å", "log10_prefactor": 13.7}, {"step": "CH* + C* → CHC*", "times": "6", "rev-vdW-DF2": [-0.49, 0.87, 3.9, 5.5, 6.7], "r²SCAN+rVV10": [-1.23, 0.61, 6.6, 7.8, 8.6], "optB88-vdW": [-0.47, 0.9, 3.6, 5.3, 6.5], "RPBE": [-0.66, 0.82, 4.4, 6.0, 7.0], "bonds_at_the_saddle": "C–C 1.91 Å", "log10_prefactor": 13.1}, {"step": "CHC* + H* → CH2C*", "times": "6", "rev-vdW-DF2": [0.21, 0.86, 4.0, 5.7, 6.8], "r²SCAN+rVV10": [0.42, 0.95, 3.1, 4.8, 6.1], "optB88-vdW": [0.1, 0.89, 3.8, 5.5, 6.6], "RPBE": [0.03, 0.87, 3.9, 5.6, 6.7], "bonds_at_the_saddle": "C–H 1.37 Å", "log10_prefactor": 13.2}, {"step": "CH2C* + H* → CH2CH*", "times": "6", "rev-vdW-DF2": [0.31, 0.54, 7.5, 8.5, 9.2], "r²SCAN+rVV10": [0.21, 0.62, 6.6, 7.8, 8.6], "optB88-vdW": [0.3, 0.56, 7.3, 8.3, 9.1], "RPBE": [0.27, 0.56, 7.3, 8.4, 9.1], "bonds_at_the_saddle": "C–H 1.60 Å", "log10_prefactor": 13.3}, {"step": "CH2CH* + H* → C2H4*", "times": "6", "rev-vdW-DF2": [-0.03, 0.49, 7.9, 8.9, 9.5], "r²SCAN+rVV10": [-0.16, 0.5, 7.9, 8.8, 9.5], "optB88-vdW": [-0.08, 0.53, 7.5, 8.5, 9.2], "RPBE": [-0.15, 0.53, 7.4, 8.5, 9.2], "bonds_at_the_saddle": "C–H 1.67 Å", "log10_prefactor": 13.2}, {"step": "C2H4* → C2H4(g)", "times": "30", "rev-vdW-DF2": [1.15, 1.15, 4.5, 6.6, 8.0], "r²SCAN+rVV10": [1.33, 1.33, 2.7, 5.1, 6.7], "optB88-vdW": [1.04, 1.04, 5.7, 7.6, 8.9], "RPBE": [0.28, 0.28, 13.0, 13.1, 13.1], "log10_prefactor": 16.7}, {"step": "Zn* → Zn(g)", "times": "12", "rev-vdW-DF2": [1.39, 1.39, -0.8, 1.7, 3.4], "r²SCAN+rVV10": [1.75, 1.75, -4.6, -1.5, 0.8], "optB88-vdW": [1.36, 1.36, -0.4, 2.0, 3.7], "RPBE": [0.95, 0.95, 3.9, 5.6, 6.8], "log10_prefactor": 14.0}]}]}, "competing_reactions": {"fastest_steps_of_each_reactant_and_ligand": {"Co(iPr-amd)2*": [{"step": "Co(iPr-amd)2* → Co(iPr-amd)* + iPr-amd*", "values": "as above"}, {"step": "Co(iPr-amd)2* + H* → Co(iPr-amd)* + HiPr-amd*", "note": "Its top is the highest of several saddles.", "rev-vdW-DF2": [-0.19, 0.98, 4.2, 6.0, 7.2], "r²SCAN+rVV10": [0.05, 1.07, 3.2, 5.2, 6.5], "optB88-vdW": [-0.04, 0.98, 4.2, 6.0, 7.2], "RPBE": [-0.2, 0.74, 6.7, 8.0, 9.0], "bonds_at_the_saddle": "Co–N 3.71 Å, N–H 1.45 Å", "log10_prefactor": 14.6}, {"step": "Co(iPr-amd)2* → Co(CH3CH(CH2)NC(CH3)NCH(CH3)CH3)(iPr-amd)* + H*", "rev-vdW-DF2": [-0.93, 0.87, 2.9, 4.3, 5.2], "r²SCAN+rVV10": [-0.93, 1.16, -0.2, 1.7, 3.1], "optB88-vdW": [-0.76, 1.03, 1.1, 2.8, 4.0], "RPBE": [-0.38, 1.54, -4.3, -1.6, 0.2], "bonds_at_the_saddle": "C–H 1.52 Å", "log10_prefactor": 11.9}, {"step": "Co(iPr-amd)2* → Co(iPr-amd)2(g)", "rev-vdW-DF2": [3.02, 3.02, -10.8, -5.1, -1.2], "r²SCAN+rVV10": [3.11, 3.11, -11.7, -5.9, -1.8], "optB88-vdW": [3.23, 3.23, -12.9, -6.9, -2.7], "RPBE": [-1.28, 0.0, 13.0, 13.1, 13.1], "log10_prefactor": 21.4}], "iPr-amd*": [{"step": "iPr-amd* → CH3CH(CH2)NC(CH3)NCH(CH3)CH3* + H*", "values": "as above"}], "C2H5*": [{"step": "C2H5* → C2H4* + H*", "values": "as above"}, {"step": "C2H5* → CH3CH* + H*", "rev-vdW-DF2": [-0.19, 0.42, 9.7, 10.4, 10.8], "r²SCAN+rVV10": [0.13, 0.72, 6.6, 7.8, 8.6], "optB88-vdW": [-0.16, 0.45, 9.5, 10.1, 10.6], "RPBE": [-0.16, 0.45, 9.5, 10.2, 10.7], "bonds_at_the_saddle": "C–H 1.62 Å", "log10_prefactor": 14.1}, {"step": "C2H5* → CH2* + CH3*", "rev-vdW-DF2": [0.04, 1.04, 3.1, 4.9, 6.2], "r²SCAN+rVV10": [0.28, 1.31, 0.2, 2.5, 4.2], "optB88-vdW": [0.09, 1.03, 3.2, 5.0, 6.3], "RPBE": [0.23, 1.11, 2.3, 4.3, 5.7], "bonds_at_the_saddle": "C–C 2.05 Å", "log10_prefactor": 14.0}]}, "the_precursor_alone": {"about": "One dose and purge of the precursor on the clean face at 400 °C, in rev-vdW-DF2's simulation.", "gases_given_off_less_taken_up_per_nm2": {"H2(g)": 14, "HCN(g)": 3.7, "Co(iPr-amd)2(g)": -0.97, "CH3CN(g)": 0.11, "HiPr-amd(g)": 0.014}, "left_on_each_nm2": {"C*": 11, "C2*": 0.18, "CN*": 0.071}, "one_of_its_routes": "Co(iPr-amd)2(g) → Co(s) + 4 HCN(g) + 15 H2(g) + 12 C*", "steps": [{"step": "Co(iPr-amd)2(g) → Co(iPr-amd)2*", "values": "as above"}, {"step": "Co(iPr-amd)2* → Co(iPr-amd)* + iPr-amd*", "values": "as above"}, {"step": "Co(iPr-amd)* → Co* + iPr-amd*", "values": "as above"}, {"step": "iPr-amd* → CH3CH(CH2)NC(CH3)NCH(CH3)CH3* + H*", "times": "2", "values": "as above"}, {"step": "CH3CH(CH2)NC(CH3)NCH(CH3)CH3* → CH3CH(CH)NC(CH3)NCH(CH3)CH3* + H*", "times": "2", "values": "as above"}, {"step": "CH3CH(CH)NC(CH3)NCH(CH3)CH3* → CH3CH(CH)NC(CH3)NCH(CH2)CH3* + H*", "times": "2", "values": "as above"}, {"step": "CH3CH(CH)NC(CH3)NCH(CH2)CH3* → CH3CH(CH)NC(CH3)NCH(CH)CH3* + H*", "times": "2", "values": "as above"}, {"step": "CH3CH(CH)NC(CH3)NCH(CH)CH3* → CH3CH(C)NC(CH3)NCH(CH)CH3* + H*", "times": "2", "values": "as above"}, {"step": "CH3CH(C)NC(CH3)NCH(CH)CH3* → CH3CH(CH)NC(CH3)N* + CH3CHC*", "times": "2", "values": "as above"}, {"step": "CH3CH(CH)NC(CH3)N* → CH3CH(C)NC(CH3)N* + H*", "times": "2", "values": "as above"}, {"step": "CH3CH(C)NC(CH3)N* → CH3C(N)N* + CH3CHC*", "times": "2", "values": "as above"}, {"step": "CH3C(N)N* → CH3CN* + N*", "times": "2", "values": "as above"}, {"step": "CH3CHC* → CH2CHC* + H*", "times": "4", "values": "as above"}, {"step": "CH2CHC* → CHCHC* + H*", "times": "4", "values": "as above"}, {"step": "CH3CN* → CH2CN* + H*", "times": "2", "values": "as above"}, {"step": "CH2CN* → CHCN* + H*", "times": "2", "values": "as above"}, {"step": "CHCHC* → CHC* + CH*", "times": "4", "values": "as above"}, {"step": "CHCN* → CN* + CH*", "times": "2", "values": "as above"}, {"step": "CHC* → CH* + C*", "times": "4", "rev-vdW-DF2": [0.49, 1.36, -1.0, 1.4, 3.2], "r²SCAN+rVV10": [1.23, 1.84, -6.2, -2.9, -0.5], "optB88-vdW": [0.47, 1.36, -1.1, 1.3, 3.1], "RPBE": [0.66, 1.48, -2.4, 0.3, 2.2], "bonds_at_the_saddle": "C–C 1.91 Å", "log10_prefactor": 13.3}, {"step": "CH* → C* + H*", "times": "8", "values": "as above"}, {"step": "CN* + H* → HCN*", "times": "2", "values": "as above"}, {"step": "CH* + N* → HCN*", "times": "2", "values": "as above"}, {"step": "HCN* → HCN(g)", "times": "4", "values": "as above"}, {"step": "2 H* → H2*, with no saddle by assumption", "times": "15", "values": "as above"}, {"step": "H2* → H2(g)", "times": "15", "values": "as above"}, {"step": "Co* → Co(s)", "values": "as above"}]}, "by_thermodynamics": {"about": "Each reactant's most favourable overall reaction by itself or with the film, whatever its rate, among the calculated solids and this network's gases, by rev-vdW-DF2's free energy at 300 °C.", "Co(iPr-amd)2": {"reaction": "Co(iPr-amd)2(g) → Co(s) + 15/2 C(s) + 2 N2(g) + 17/2 CH4(g)", "electronic energy, and free energy at 200, 300 and 400 °C with each gas at 1 bar, in eV": {"rev-vdW-DF2": [-4.5, -11.55, -12.83, -14.09], "r²SCAN+rVV10": [-3.9, -10.94, -12.23, -13.49], "optB88-vdW": [-4.57, -11.61, -12.9, -14.16], "RPBE": [-5.61, -12.66, -13.94, -15.2]}, "agreement": "The functionals agree on the sign at 300 °C, where they differ by up to 1.71 eV, or 13% of its mean size."}, "Zn(C2H5)2": {"reaction": "2/11 Co(s) + Zn(C2H5)2(g) → 1/11 Co2Zn11(s) + 3/2 C(s) + 5/2 CH4(g)", "electronic energy, and free energy at 200, 300 and 400 °C with each gas at 1 bar, in eV": {"rev-vdW-DF2": [-2.37, -3.13, -3.27, -3.4], "r²SCAN+rVV10": [-2.57, -3.33, -3.47, -3.6], "optB88-vdW": [-2.36, -3.12, -3.26, -3.39], "RPBE": [-1.93, -2.69, -2.83, -2.96]}, "agreement": "The functionals agree on the sign at 300 °C, where they differ by up to 0.64 eV, or 20% of its mean size."}}, "decomposition_in_the_gas": {"method": "Single points in Gaussian bases in our DFT code, on PBE0-D3(BJ) structures, for the single steps that a search with the learned potential OrbMol-v2 found likeliest. Saddles have transition-state theory's rates, and bonds that break without one a ceiling, from rejoining at every collision. The rates are for 10 Pa of the vapour in 100 Pa of N2, and are forward ones alone, so less is lost where the products rejoin. Surfaces, chains and routes of several steps aren't counted, and can be far faster. Against 5 measured rates of silanes' and aluminium alkyls' eliminations at high pressure, the rates were off by a mean factor of 18.1 in ωB97M-V, 19.8 in PBE0-D3(BJ) and 86.0 in r²SCAN-D4. As free-energy barriers, in ωB97M-V, 8 differences between them of over 0.2 eV (0.68 on average) were 29% off, and 100% had the right sign. So ωB97M-V missed our pass mark (tenfold, with differences under 50% off and 85% right in sign). No transition metal's rate was checked, nor the slowing at low pressure. These rates aren't in the simulation.", "Co(iPr-amd)2": {"fastest_at_400_°C": "Co(iPr-amd)2 → CoH(iPr-amd) + CH3CH(CH3)NC(CH3)NC(CH3)CH3", "log10 of the calculated channels' forward rate per second at 200, 300 and 400 °C": {"ωB97M-V": [-5.5, -2.3, 0.0], "PBE0-D3(BJ)": [-6.2, -1.9, 0.3], "r²SCAN-D4": [-5.7, -0.9, 1.3], "ωB97M(2)": [-6.5, -2.5, -0.1]}}, "Zn(C2H5)2": {"fastest_at_400_°C": "Zn(C2H5)2 → Zn(C2H5) + C2H5", "doubts": ["The total lacks Zn(C2H5)2 → Zn(CH3CH) + C2H6, which has no rate but may be faster."], "log10 of a ceiling on the calculated channels' forward rate per second at 200, 300 and 400 °C": {"ωB97M-V": [-8.5, -4.7, -1.7], "PBE0-D3(BJ)": [-8.0, -4.0, -0.7], "r²SCAN-D4": [-6.4, -2.9, 0.0], "ωB97M(2)": [-8.7, -5.0, -2.1], "CCSD(T)": [-8.4, -4.7, -2.1]}}}}, "simulated_growth": {"about": "Simulated every 25 °C. Growth is the metal's atoms a nm² in the last cycle, and counts from 0.15. It's unlimited, as in chemical vapour deposition, if it's over 30 or if a dose of the precursor by itself still deposits over a quarter as much after 200 to 1,900 s of it, on the shared steps, which lack any traps or routes that this cycle's add. That deposit may then still be changing, by tenfold or more. What one reactant deposits otherwise is named at about that share, and etching is a net loss of the metal. Such rates assume an endless supply of gas. Self-limited growth needn't be saturated, since the cycle may clear the residues that stop a reactant by itself. A window is where growth is self-limited, the metal's share of the deposit is within 9 at.% of the film's, the precursor doesn't go on depositing with its residues, and no foreign solid is named. One is named only if it's favoured at the end of every dose (in unlimited growth, of the precursor's), among the elements and the incomplete set of compounds, nearly all binary, that were calculated. The face also has to hold over one atom a nm² of each of its foreign elements, even if only in whole ligands, so a solid may be favoured within a window too. Of several, the one that gains most for each of its atoms is named, though another may be more stable. All four functionals put every checked deposition from a halide, a carbonyl or RuO4 too far uphill, by about half of its enthalpy's mean size, so a lack of growth, or etching, may be false even where they agree.", "doubt": "As the precursor lands, a ligand already lets go of much of its hold on the metal, so its binding includes that, and its first barriers aren't those of the whole molecule. Whether a search finds such a form is partly chance, and can make similar precursors' binding differ by over 2 eV. The precursor's carbon has no sink in the model's main runs, so any that stays shuts the face, and limits the growth by assumption. A lack of deposition by the precursor alone, or a window's upper end, is therefore no sign that it's stable. In the other limit, if its carbon can also become graphite with no barrier, which may be too easy, the precursor alone first goes on depositing at 375 °C in rev-vdW-DF2. Only bare C atoms and chains become graphite, so any other fragments can jam the face, and delay that by over 100 K. Zn leaves as fast as its vapour pressure in the model allows at 50 to 125 °C in rev-vdW-DF2; 200 to 650 °C in r²SCAN+rVV10; 50 to 125 °C in optB88-vdW. That rate is an upper bound, and the pressure can be several powers of ten off, so any etching, onset or end of growth there is unsure. Each functional takes free Co(iPr-amd)2 at its own lowest spin, with 1 unpaired electron in rev-vdW-DF2, but 3 in r²SCAN+rVV10 and 3 in RPBE. On the face they all began from rev-vdW-DF2's spin, so one that favours another may bind it too weakly, by up to several tenths of an eV. Near or below the simulated amounts of C*, DFT's layers rebuild the face or react, so their saturation is unsure, and a real face may go on reacting.", "rev-vdW-DF2": {"outcomes": {"50 °C": "no growth of Co, with solid C favoured; the co-reactant by itself, from the clean face, goes on depositing its own metal", "75 °C": "the cycles deposit an excess of the co-reactant's metal, with solid C favoured; the co-reactant by itself, from the clean face, goes on depositing its own metal", "100 °C": "the cycles deposit an excess of the co-reactant's metal, with solid C favoured", "125 to 650 °C": "no growth of Co, with solid C favoured"}, "°C": [100, 150, 200, 250, 300, 350, 400], "Co in a cycle": [0, 0, 0, 0, 0, 0, 0], "Zn in a cycle": [3000, 0, 0, 0, 0, 0, 0], "Co from the precursor alone, with no sink for its carbon": [0, 0, 0, 0, 0, 0, 0], "Co from the precursor alone, if its residues can form solids, and its carbon graphite, with no barrier": [0.0096, 0, 0, 0, 0.016, 0.1, 0.6], "still_changing_in_the_last_cycle": "50 °C", "C left in broken ligands by its first dose": [10, 9.6, 8.4, 8.7, 10, 12]}, "r²SCAN+rVV10": {"outcomes": {"50 to 625 °C": "the cycles deposit an excess of the co-reactant's metal, with solid C favoured; the co-reactant by itself, from the clean face, goes on depositing its own metal", "650 °C": "no growth of Co, with solid C favoured"}, "°C": [100, 150, 200, 250, 300, 350, 400], "Co in a cycle": [0, 0, 0, 0, 0, 0, 0], "Zn in a cycle": [910, 15000, 140000, 880000, 2200000, 4300000, 6400000], "Co from the precursor alone, with no sink for its carbon": [0, 0, 0, 0, 0, 0, 0], "Co from the precursor alone, if its residues can form solids, and its carbon graphite, with no barrier": [0, 0.03, 0.31, 2.1, 6.9, 28, 120], "atoms from Zn(C2H5)2 alone, in one dose after a long exposure of the clean face": [910, 15000, 140000, 880000, 2200000, 4300000, 6400000], "still_changing_in_the_last_cycle": "50 °C", "C left in broken ligands by its first dose": [10, 8.7, 6.2, 7.0, 8.8, 9.4, 9.5]}, "optB88-vdW": {"outcomes": {"50 to 75 °C": "the cycles deposit an excess of the co-reactant's metal, with solid C favoured; the co-reactant by itself, from the clean face, goes on depositing its own metal", "100 °C": "the cycles deposit an excess of the co-reactant's metal, with solid C favoured", "125 to 650 °C": "no growth of Co, with solid C favoured"}, "°C": [100, 150, 200, 250, 300, 350, 400], "Co in a cycle": [0, 0, 0, 0, 0, 0, 0], "Zn in a cycle": [360, 0, 0, 0, 0, 0, 0], "Co from the precursor alone, with no sink for its carbon": [0, 0, 0, 0, 0, 0, 0], "Co from the precursor alone, if its residues can form solids, and its carbon graphite, with no barrier": [0.018, 0.026, 0.0083, 0, 0.018, 0.12, 0.72], "C left in broken ligands by its first dose": [10, 9.6, 9.4, 9.1, 8.8, 10, 12], "at_400_°C_where_the_cycles_give_no_growth": {"left_on_each_nm2": {"C2*": 0.21}, "most_limiting_step": "C2H2* → C2H2(g), in the dose and purge of Zn(C2H5)2. Its barrier on the bare face is 2.76 eV. Made ten times faster both ways, it raises the growth a few cycles later from 1.2e-05 to 0.00033, the most of 50 tried that pile up no residue. Over the last 20 of 200 more cycles the mean growth is 0.00033 with that haste, and 1.2e-05 without."}}, "RPBE": {"outcomes": {"50 to 650 °C": "no growth of Co, with solid C favoured"}, "°C": [100, 150, 200, 250, 300, 350, 400], "Co in a cycle": [0, 0, 0, 0, 0, 0, 0], "Co from the precursor alone, with no sink for its carbon": [0, 0, 0, 0, 0, 0, 0], "Co from the precursor alone, if its residues can form solids, and its carbon graphite, with no barrier": [0, 0, 0, 0, 0, 0, 0], "C left in broken ligands by its first dose": [0, 0, 0, 0, 0, 0, 0], "at_400_°C_where_the_cycles_give_no_growth": {"left_on_each_nm2": {"C*": 2.7, "C2*": 2.6}}}, "rev-vdW-DF2, if every adsorbate crowds every other": {"50 to 650 °C": "no growth of Co, with solid C favoured"}}, "one_simulated_cycle": {"about": "Cycle 3 of rev-vdW-DF2's simulation at 400 °C, on each nm². Only the largest amounts are given.", "doses": [{"dose": "Co(iPr-amd)2", "gases_given_off_less_taken_up": {}, "left_after_its_purge": {"C*": 14}}, {"dose": "Zn(C2H5)2", "gases_given_off_less_taken_up": {"C2H4(g)": 3700000, "H2(g)": 1900000, "Zn(g)": 1900000, "Zn(C2H5)2(g)": -1900000, "C2H2(g)": 12000, "C2H6(g)": 1400, "CH3CHCH2(g)": 0.69}, "left_after_its_purge": {"C*": 14}}]}, "simulated_window_up_to_400_°C": {"rev-vdW-DF2": "none", "r²SCAN+rVV10": "none", "optB88-vdW": "none", "RPBE": "none", "agreement": "No functional has one.", "rev-vdW-DF2, if every adsorbate crowds every other": "none", "rev-vdW-DF2, if the steps whose tops weren't found have no barrier": "none"}}